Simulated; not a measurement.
{"material": "amorphous Ge₃₅Si₂₆Se₃₉", "family": "selector and phase-change alloys", "design": {"base": "Se", "second": "Ge", "second_percent": 35, "third": "Si", "third_percent": 26, "fourth": null, "fourth_percent": 0}, "nominal_atomic_percent": {"Ge": 35.0, "Se": 39.0, "Si": 26.0}, "method": "One cell of this glass, which learned potentials quenched from the melt and DFT then relaxed. One cell's values scatter about the glass's. The melts were cooled under a load, which was chosen to bring six trial glasses near their measured densities. So fast a quench leaves more disorder than a real glass has, and the composition may really crystallise or unmix. VASP then calculated the cells in r²SCAN+rVV10 at one k-point, without spin. A cell counts as relaxed if no force is over 0.15 eV/Å. A learned potential proposes how the ions follow a strain or a field, and directions in which it slides are pinned. That can leave one cell's modulus a fifth too high. The moduli are Voigt's averages, an upper bound. Neighbours are counted within 0.4 Å of the sum of their covalent radii but not across four-membered rings, and their means are over the atoms. The mean bond length averages each kind of bond's median. The formation energy is from the elements' crystals and molecules, whose runs had their own cutoff and k-meshes, with no correction. The electrons' responses are plain r²SCAN's. The spectrum is of independent electrons on a finer mesh, with the empty bands raised by HSE06's shift. Tauc's line is fitted where α is 100,000 to 400,000 per cm. The index is at 1550 nm, from that spectrum alone. The index leaves out the defects' absorption, below the Tauc gap or under 0.25 eV in r²SCAN. A nearly gapless cell's index can be a fifth from the others'.", "check_against_measurements": {"summary": "Against measurements on chalcogenide films and glasses, this method's mean error, and its root-mean-square error in a change, were: density 3% low and 4% (32 cases, and 1 with no value); Young's modulus 14% low and 20% (32 cases); index 7% high and 11% (18 cases); dielectric constant κ 4% high and 24% (8 cases, and 2 with no value); Tauc gap 22% low and 29% (27 cases). Over amorphous materials of all sorts, they were 1% high and 2% for 50 bond lengths, and 1% high and 13% for 53 coordination numbers. Between like materials the Tauc gap did no better than predicting no change. There were too few cases to judge dielectric constant κ. No formation energy or thermal conductivity was compared.", "properties": {"density": {"bar": "met", "least_change_taken_as_resolved": "10%"}, "Young's modulus": {"bar": "missed, with an error in a change of 20%, against a bar of 13% and 44% for predicting no change", "least_change_taken_as_resolved": "22%"}, "refractive index": {"bar": "missed, with an error in a change of 11%, against a bar of 3.5% and 22% for predicting no change", "least_change_taken_as_resolved": "13%"}, "mean bond length": {"bar": "missed, with an error in a change of 2.7% among films, against a bar of 2% and 22% for predicting no change", "least_change_taken_as_resolved": "4%"}, "mean coordination number": {"bar": "missed, with an error in a change of 13% (15% among films), against a bar of 10% and 69% for predicting no change", "least_change_taken_as_resolved": "17%"}}, "failed": {"Tauc gap, between like materials": "an error in a change of 29%, against a bar of 9% and 24% for predicting no change"}}, "atoms_in_the_cell": {"Ge": 35, "Se": 39, "Si": 26}, "density_g_per_cm3": 4.18, "youngs_modulus_gpa": 45.234, "mean_coordination": 3.2, "mean_bond_length_angstrom": 2.399, "formation_energy_ev_per_atom": -0.071, "static_dielectric_constant": 13.346, "refractive_index": 3.475, "tauc_gap_ev": 0.811, "bulk_modulus_gpa": 29.901, "shear_modulus_gpa": 18.124, "electronic_dielectric_constant": 10.363, "hse06_gap_between_levels_at_gamma_ev": 0.872, "failures": [], "structure_from_the_learned_potential": {"cubic_cell_side_angstrom": 13.682, "positions_angstrom": {"Ge": [[12.281, 13.371, 1.525], [9.944, 9.968, 3.542], [2.37, 5.165, 8.078], [4.901, 13.43, 3.821], [9.571, 3.868, 0.355], [6.144, 2.423, 12.77], [8.16, 0.824, 2.243], [0.52, 0.963, 11.633], [3.103, 12.198, 5.125], [6.303, 6.859, 1.492], [6.106, 1.369, 10.556], [8.354, 4.207, 3.723], [2.472, 1.241, 10.056], [10.093, 7.677, 2.648], [8.484, 13.196, 5.876], [12.846, 8.929, 9.866], [5.265, 7.336, 9.416], [7.064, 4.375, 0.4], [4.906, 2.243, 3.554], [2.813, 7.459, 8.81], [4.331, 11.502, 9.086], [12.516, 7.176, 1.908], [7.598, 12.107, 12.779], [7.591, 10.535, 3.084], [10.583, 1.04, 2.939], [1.833, 11.648, 9.022], [7.461, 11.208, 7.031], [7.717, 7.012, 8.391], [11.896, 11.146, 2.635], [6.62, 9.672, 5.202], [5.746, 9.677, 10.079], [1.214, 7.691, 10.696], [4.293, 10.101, 4.657], [7.277, 12.858, 3.786], [7.953, 6.573, 3.366]], "Se": [[9.857, 1.731, 12.96], [10.763, 12.151, 10.474], [5.531, 3.064, 8.963], [11.238, 7.685, 8.63], [3.991, 6.834, 2.258], [1.249, 5.638, 12.015], [0.043, 4.857, 8.591], [9.303, 7.961, 0.325], [12.567, 9.662, 0.789], [13.649, 7.983, 3.974], [10.315, 3.517, 8.52], [6.155, 10.167, 12.838], [0.804, 13.609, 2.65], [4.655, 3.509, 5.615], [12.335, 4.447, 3.186], [2.375, 10.299, 1.496], [3.454, 12.576, 12.475], [1.761, 8.648, 6.991], [0.917, 2.317, 5.777], [3.725, 2.958, 12.904], [0.021, 2.333, 13.538], [1.343, 0.159, 8.274], [8.333, 6.97, 10.823], [12.496, 13.138, 6.269], [7.084, 1.47, 6.377], [10.269, 6.161, 5.893], [11.199, 4.941, 12.613], [6.902, 7.306, 5.404], [8.188, 0.613, 9.668], [12.393, 1.82, 10.325], [13.578, 12.387, 12.331], [4.984, 6.304, 11.614], [4.734, 13.276, 1.412], [2.281, 9.317, 12.094], [1.833, 5.658, 5.536], [2.837, 3.139, 2.622], [5.43, 12.498, 7.251], [10.366, 9.952, 5.96], [9.526, 11.714, 0.474]], "Si": [[11.802, 2.752, 12.306], [10.528, 9.777, 13.422], [7.898, 10.282, 9.215], [1.634, 11.589, 3.294], [3.335, 3.447, 9.47], [9.521, 8.634, 9.874], [6.929, 2.93, 2.382], [12.511, 10.831, 6.138], [13.537, 10.26, 4.109], [10.637, 0.481, 5.394], [0.27, 10.109, 8.019], [10.521, 2.636, 6.357], [8.352, 3.287, 5.871], [11.679, 4.451, 5.394], [1.754, 11.444, 11.422], [6.66, 0.336, 0.402], [10.342, 3.428, 2.624], [4.289, 13.435, 10.533], [3.328, 4.749, 11.453], [6.263, 9.351, 1.375], [4.116, 9.141, 2.443], [11.001, 9.969, 11.134], [8.85, 4.973, 7.411], [2.566, 3.571, 4.805], [0.061, 4.35, 6.404], [8.46, 12.184, 10.492]]}}, "structure_relaxed_by_dft": {"cubic_cell_side_angstrom": 13.615, "positions_angstrom": {"Ge": [[12.2, 13.376, 1.418], [9.891, 9.899, 3.526], [2.381, 5.163, 8.043], [4.9, 13.288, 3.749], [9.532, 3.896, 0.37], [6.11, 2.405, 12.735], [8.148, 0.816, 2.195], [0.552, 0.973, 11.54], [3.05, 12.182, 5.12], [6.22, 6.73, 1.437], [6.156, 1.375, 10.51], [8.269, 4.16, 3.761], [2.506, 1.264, 9.935], [10.048, 7.625, 2.581], [8.472, 13.093, 5.846], [12.842, 8.887, 9.821], [5.263, 7.244, 9.389], [7.009, 4.332, 0.429], [4.792, 2.165, 3.522], [2.832, 7.454, 8.752], [4.391, 11.404, 9.176], [12.47, 7.165, 1.856], [7.618, 12.093, 12.587], [7.549, 10.44, 2.988], [10.562, 1.025, 2.95], [1.899, 11.549, 8.973], [7.5, 11.082, 6.962], [7.617, 7.055, 8.284], [11.776, 11.205, 2.666], [6.608, 9.566, 5.153], [5.878, 9.562, 10.084], [1.274, 7.681, 10.661], [4.366, 10.214, 4.51], [7.277, 12.784, 3.745], [7.887, 6.513, 3.286]], "Se": [[9.78, 1.757, 12.883], [10.811, 12.123, 10.389], [5.622, 3.187, 9.003], [11.26, 7.551, 8.635], [3.909, 6.85, 2.223], [1.236, 5.648, 11.99], [0.071, 4.85, 8.659], [9.225, 7.956, 0.252], [12.512, 9.63, 0.839], [13.588, 7.984, 3.946], [10.206, 3.609, 8.584], [5.981, 10.242, 12.654], [0.751, 0.017, 2.67], [4.409, 3.0, 5.762], [12.237, 4.466, 3.242], [2.302, 10.345, 1.468], [3.3, 12.731, 12.454], [1.773, 8.585, 6.891], [0.633, 2.301, 5.787], [3.687, 2.948, 12.9], [0.023, 2.37, 13.439], [1.505, 0.139, 8.117], [8.301, 6.915, 10.708], [12.337, 13.058, 6.487], [7.02, 1.388, 6.381], [10.088, 6.182, 5.877], [11.138, 4.947, 12.508], [6.652, 7.181, 5.253], [8.25, 0.667, 9.586], [12.33, 1.785, 10.213], [13.513, 12.309, 12.25], [4.963, 6.296, 11.629], [4.908, 12.794, 1.357], [2.422, 9.3, 12.024], [1.826, 5.566, 5.536], [2.726, 3.122, 2.647], [5.439, 12.306, 7.264], [10.311, 9.829, 5.956], [9.516, 11.696, 0.396]], "Si": [[11.734, 2.751, 12.19], [10.519, 9.741, 13.333], [7.979, 10.209, 9.128], [1.586, 11.623, 3.301], [3.404, 3.473, 9.437], [9.555, 8.587, 9.82], [6.841, 2.889, 2.412], [12.429, 10.786, 6.109], [13.458, 10.264, 4.084], [10.605, 0.519, 5.426], [0.297, 10.052, 7.952], [10.439, 2.66, 6.423], [8.252, 3.24, 5.908], [11.535, 4.492, 5.436], [1.769, 11.397, 11.359], [6.671, 0.293, 0.373], [10.27, 3.405, 2.649], [4.31, 13.41, 10.516], [3.314, 4.742, 11.447], [6.23, 9.212, 1.229], [4.072, 9.162, 2.315], [11.012, 9.933, 11.067], [8.702, 4.959, 7.417], [2.399, 3.402, 4.853], [13.585, 4.403, 6.459], [8.519, 12.155, 10.337]]}}, "run_times": ["melt and quench on a learned NEP in LAMMPS, and an anneal on PET-MAD-S 1.6, 6 runs (100 atoms): 1,171 to 1,458 s each on 4 vCPUs (AMD EPYC).", "r²SCAN+rVV10 relaxation in VASP, 6 runs (100 atoms): 364 to 1,871 s each on 16 vCPUs (AMD EPYC, Intel Xeon).", "r²SCAN response to a field in VASP, 4 runs (100 atoms): 1,473 to 2,793 s each on 16 vCPUs (AMD EPYC).", "r²SCAN+rVV10 force constants in VASP, 4 runs (100 atoms): 387 to 564 s each on 16 vCPUs (AMD EPYC, Intel Xeon).", "r²SCAN+rVV10 elastic constants in VASP, 6 runs (100 atoms): 588 to 1,063 s each on 16 vCPUs (AMD EPYC, Intel Xeon).", "HSE06 levels in VASP, 4 runs (100 atoms): 150 to 187 s each on 16 vCPUs (AMD EPYC).", "r²SCAN optical spectrum in VASP, 4 runs (100 atoms): 312 to 547 s each on 16 vCPUs (AMD EPYC, Intel Xeon)."]}